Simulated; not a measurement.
{"formula": "Ba3PtAu2", "space_group": "Cmmm", "property": "relaxed structure and formation energy", "method": {"name": "r²SCAN", "program": "our DFT code", "known_error": "On alloys and other crystals with few anions or none in our tests, it missed measured formation enthalpies by 0.05 eV per atom and volumes by 1.5% on average. Its competing phases and elements may have used any of our builds. Put on one zero, their energies agreed within 0.13 meV per atom in nine of ten, but about one magnetic run in fifty ended in another state."}, "notes": ["A learned potential took the relaxation's first steps, and DFT finished it. No distortion of lower symmetry was looked for, except any that an order of spins or orbitals brings, so the crystal may be unstable against one.", "The values with spin–orbit coupling rest on a further run, with no atom moved. All the others leave it out. In our tests on six compounds, our DFT code and VASP differed by 0.01 eV per atom on average in the coupling's effect on the formation energy.", "The hull is built from a list of measured and predicted phases of these elements, in the same method. Most of those were relaxed by a learned potential and then loosely by DFT, which in a few left the potential's cell as it was.", "In our tests the cohesive energies of 22 transition metals missed by 0.4 eV per atom on average, and a compound carries its elements' errors in proportion.", "The states at the Fermi level are averaged over about 0.1 eV.", "A label such as Ba1 counts that element's sites, in the structure's order.", "The formation energy is relative to bcc Ba, fcc Pt and fcc Au.", "Our list of phases has no other structure of this formula, so none was compared."], "structure": {"cell": {"a": 5.558, "b": 16.636, "c": 7.862}, "sites": [["Ba", "4k", 0, 0, 0.2442], ["Ba", "8n", 0, 0.3294, 0.2381], ["Pt", "4i", 0, 0.1621, 0], ["Au", "2b", 0.5, 0, 0], ["Au", "2c", 0.5, 0, 0.5], ["Au", "4j", 0, 0.1662, 0.5]], "relaxed_in": "r²SCAN", "before_relaxation": {"source": "a calculated one from the Alexandria database", "space_group": "Cmmm", "cell": {"a": 5.604, "b": 16.811, "c": 8.019}, "sites": [["Ba", "4k", 0, 0, 0.2437], ["Ba", "8n", 0, 0.3297, 0.2381], ["Pt", "4i", 0, 0.1624, 0], ["Au", "2b", 0.5, 0, 0], ["Au", "2c", 0.5, 0, 0.5], ["Au", "4j", 0, 0.1666, 0.5]]}}, "values": {"formation_energy_eV_per_atom": -0.79, "energy_above_hull_meV_per_atom": 33, "cohesive_energy_eV_per_atom": 3.9, "band_gap_eV": 0.0, "states_at_fermi_level_per_eV_per_atom": 0.55, "unenhanced_sommerfeld_coefficient_mJ_per_K2_per_mol_of_atoms": 1.3, "density_g_per_cm3": 9.15, "volume_Å3_per_atom": 30.29, "magnetic_order": "none", "formation_energy_with_spin_orbit_eV_per_atom": -0.753, "band_gap_with_spin_orbit_eV": 0.0, "states_at_fermi_level_with_spin_orbit_per_eV_per_atom": 0.57, "dimensions_of_bonding": 3, "is_polar": false, "nearest_neighbours_Å": {"Ba–Pt": 3.31, "Ba–Au": 3.38}, "neighbours": {"Ba1": "2 Pt at 3.31 Å, 6 Au (2 at 3.38, 2 at 3.42 and 2 at 3.43 Å) and 6 Ba (1 at 3.84, 4 at 3.97 and 1 at 4.02 Å)", "Ba2": "3 Pt at 3.35 Å, 5 Au at 3.40 to 3.51 Å and 5 Ba (1 at 3.74, 2 at 3.83 and 2 at 3.97 Å)", "Pt": "8 Ba (2 at 3.31 and 6 at 3.35 Å) [cube]", "Au1": "8 Ba (4 at 3.38 and 4 at 3.40 Å)", "Au2": "8 Ba (4 at 3.43 and 4 at 3.51 Å)", "Au3": "8 Ba (2 at 3.41, 2 at 3.42 and 4 at 3.46 Å)"}, "shortest_distances_of_other_pairs_Å": {"Pt–Au": 3.87, "Au–Au": 3.92}, "lowest_mixture_of_other_formulas": [{"formula": "BaAu", "space_group": "Pnma", "share_of_atoms": 0.667, "formation_energy_eV_per_atom": -0.789, "structure_is_from": "the Materials Project"}, {"formula": "BaPt", "space_group": "P6_3/mmc", "share_of_atoms": 0.333, "formation_energy_eV_per_atom": -0.893, "structure_is_from": "the Materials Project"}], "energy_above_that_mixture_meV_per_atom": 33}, "notes_on_the_results": {"notes": ["No lower state came from starting with parallel or opposed spins."]}, "run_times": {"relaxation_and_ground_state": ["The learned potential PET-MAD, first guess at the structure, which DFT may not use (12 atoms): 14 s on 4 vCPUs (Intel Xeon).", "Our DFT code, r²SCAN single point, 2 runs (12 atoms): 19 s (120 k-points, light settings) and 37 s (24 k-points, spin-polarised) on 4 vCPUs (Intel Xeon).", "Our DFT code, r²SCAN single point, 10 runs: from 12 s (12 atoms, 120 k-points, spin-polarised, light settings) to 26 s (24 atoms, 60 k-points, spin-polarised, light settings) on 16 vCPUs (Intel Xeon), summing to 3.1 min.", "Our DFT code, r²SCAN relaxation (12 atoms, 120 k-points, 4 steps): 17 s on 16 vCPUs (Intel Xeon).", "Our DFT code, r²SCAN single point with band energies (12 atoms, 144 k-points, bands at 124 k-points): 22 s on 16 vCPUs (Intel Xeon).", "Our DFT code, r²SCAN single point with density of states (12 atoms, 48 k-points, 384-point k-mesh for the density of states): 25 s on 16 vCPUs (Intel Xeon).", "Our DFT code, r²SCAN+SOC single point with density of states (12 atoms, 48 k-points, 384-point k-mesh for the density of states): 66 s on 16 vCPUs (Intel Xeon).", "Together these used 89 vCPU-minutes."]}}